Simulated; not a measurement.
{"formula": "LuPu2O6", "space_group": "Immm", "property": "relaxed structure and formation energy", "method": {"name": "r²SCAN", "program": "dft", "known_error": "On compounds of Pa to Cm in our tests, with or without rVV10, it missed over 50 measured formation enthalpies by 0.07 to 0.08 eV per atom and 147 volumes by 2.2% on average."}, "notes": ["A learned potential took the relaxation's first steps, and DFT finished it. No distortion of lower symmetry was looked for, except any that an order of spins or orbitals brings, so the crystal may be unstable against one.", "The values with spin–orbit coupling rest on a further run, with no atom moved and the spins started along c. All the others leave it out. With Pa to Cm we haven't tested the coupling's effect on the formation energy against measurement, and it can differ much between functionals and between programs.", "The hull is built from a list of measured and predicted phases of these elements, in the same method. Most of those were relaxed by a learned potential and then loosely by DFT, which in a few left the potential's cell as it was.", "In our tests the cohesive energies of Th to Cm missed by up to 1 eV per atom.", "The density takes Pu's mass number as 244.", "The states at the Fermi level are averaged over about 0.1 eV.", "A label such as O1 counts that element's sites, in the structure's order.", "Our list of phases has no other structure of this formula, so none was compared.", "A partly filled 5f shell has several states in r²SCAN, and a calculation can end in one that is up to 0.1 eV per atom above the lowest, with another gap and another ranking of the magnetic orders.", "The moments on plutonium are the spins alone, without the orbital moment, which opposes the spin and is usually as large or larger. The real moments on plutonium, and their order, may be quite different, or they may vanish.", "Plutonium has no stable isotope, so this crystal is radioactive.", "r²SCAN can give a metal moments that are too large, or that the real one lacks, and can choose the wrong order."], "values": {"formation_energy_eV_per_atom": -3.501, "energy_above_hull_meV_per_atom": 0, "cohesive_energy_eV_per_atom": 6.6, "band_gap_eV": 0.0, "states_at_fermi_level_per_eV_per_atom": 0.17, "unenhanced_sommerfeld_coefficient_mJ_per_K2_per_mol_of_atoms": 0.4, "density_g_per_cm3": 11.24, "volume_Å3_per_atom": 12.46, "magnetic_order": "ferromagnetic", "kind_of_order_is_decided_in_this_method": true, "net_moment_μB_per_formula_unit": 7.0, "formation_energy_with_spin_orbit_eV_per_atom": -3.548, "band_gap_with_spin_orbit_eV": 0.0, "states_at_fermi_level_with_spin_orbit_per_eV_per_atom": 0.2, "dimensions_of_bonding": 3, "is_polar": false, "nearest_neighbours_Å": {"Pu–O": 2.26, "Lu–O": 2.31}, "neighbours": {"Lu": "8 O (4 at 2.31 and 4 at 2.33 Å) [LuO₈ cube]", "Pu": "8 O (2 at 2.26, 4 at 2.29 and 2 at 2.31 Å) [PuO₈ cube]", "O1": "2 Pu at 2.26 Å and 2 Lu at 2.31 Å", "O2": "3 Pu (2 at 2.29 and 1 at 2.31 Å) and 1 Lu at 2.33 Å"}, "shortest_distances_of_other_pairs_Å": {"Pu–Pu": 3.72, "Lu–Pu": 3.74, "Lu–Lu": 3.75}, "lowest_mixture_of_other_formulas": [{"formula": "LuPu3O8", "space_group": "Cmmm", "share_of_atoms": 0.533, "formation_energy_eV_per_atom": -3.522, "structure_is_by_analogy": true}, {"formula": "Lu3Pu4O14", "space_group": "C2/m", "share_of_atoms": 0.467, "formation_energy_eV_per_atom": -3.478, "structure_is_by_analogy": true}], "energy_above_that_mixture_meV_per_atom": 0}, "structure": {"cell": {"a": 3.754, "b": 5.289, "c": 11.293}, "sites": [["Lu", "2a", 0, 0, 0], ["Pu", "4i", 0, 0, 0.3355], ["O", "4h", 0, 0.2444, 0.5], ["O", "8l", 0, 0.2527, 0.1685]], "relaxed_in": "r²SCAN", "before_relaxation": {"source": "a guess, made by putting other elements into another crystal's structure, and relaxing or resizing it with learned potentials", "space_group": "Immm", "cell": {"a": 3.77, "b": 5.304, "c": 11.198}, "sites": [["Lu", "2a", 0, 0, 0], ["Pu", "4i", 0, 0, 0.3355], ["O", "4h", 0, 0.2471, 0.5], ["O", "8l", 0, 0.2518, 0.168]]}}, "notes_on_the_results": {"notes": ["Through its 8 O, Lu shares edges with 2 Lu and 10 Pu. Through its 8 O, Pu shares edges with 5 Lu and 7 Pu.", "The formation energy is relative to hcp Lu (ferromagnetic in r²SCAN, unlike the real metal; the moments lower that metal by about 25 meV per Lu atom), distorted δ-Pu (not its usual form, antiferromagnetic in r²SCAN, unlike the real metal) and O₂ molecules.", "The relaxed crystal is itself among the listed phases, one built by analogy with a form of YU₂O₆.", "Its electrons could fill whole bands, but these overlap the next by at least 1.01 eV. r²SCAN puts the filled 5f levels of plutonium too high and the empty ones too low, which can close a gap, and then makes its magnetic order unreliable. Such salts are usually insulators, so the real crystal may well have a gap."]}, "run_times": {"relaxation_and_ground_state": ["The learned potential PET-OMat, first guess at the structure, which DFT may not use (9 atoms): 10 s on 4 vCPUs (Intel Xeon).", "r²SCAN single point, 8 runs (9 atoms, spin-polarised): from 24 s (243 k-points, light settings) to 1.8 min (480 k-points, light settings) on 4 vCPUs, summing to 6.0 min.", "r²SCAN single point, 14 runs (spin-polarised): from 21 s (18 atoms, 200 k-points, light settings) to 2.3 min (36 atoms, 120 k-points, light settings) on 16 vCPUs, summing to 13 min.", "r²SCAN relaxation, 4 runs (spin-polarised): from 38 s (9 atoms, 360 k-points, 7 steps) to 10 min (36 atoms, 120 k-points, 8 steps) on 16 vCPUs, summing to 17 min.", "r²SCAN single point with band energies, 3 runs (9 atoms, 1,024 k-points, spin-polarised): from 27 s (bands at 22 k-points) to 48 s (bands at 10 k-points) on 16 vCPUs, summing to 1.8 min.", "r²SCAN single point with density of states (9 atoms, 243 k-points, 1,944-point k-mesh for the density of states, spin-polarised): 15 s on 16 vCPUs (AMD EPYC).", "r²SCAN+SOC single point with density of states (9 atoms, 243 k-points, 1,944-point k-mesh for the density of states): 75 s on 16 vCPUs (AMD EPYC).", "Together these used 9.3 vCPU-hours."]}}